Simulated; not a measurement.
{"defect": "one of the stack's own Si–Si bonds", "passivant": "H and Cl", "place": "1.6 Å into the Si₀.₇₅Ge₀.₂₅ from interface 1, strained Si₀.₇₅Ge₀.₂₅(001) under SiO₂", "stack": "SiO₂ on strained Si₀.₇₅Ge₀.₂₅(001)", "series": ["the passivants of one bond (at Si89–Si104, one of the stack's own Si–Si bonds) in a stack of SiO₂ on strained Si₀.₇₅Ge₀.₂₅(001), by the passivant"], "model": "The clean cell has 208 atoms and is 10.9 × 10.9 Å in the plane. It repeats 18 Å of Si₀.₇₅Ge₀.₂₅ and 12 Å of amorphous SiO₂, with no vacuum. In the plane the Si₀.₇₅Ge₀.₂₅ has r²SCAN's lattice constant of Si (a = 5.444 Å). The alloy is ordered, but its atoms that bond to the film's anions are all Si, and so are those that bear H. Its band edges are those of a 16-atom cell of another order, which in r²SCAN lay within 0.06 eV (about 10% of the gap) of the mean of six random 64-atom ones. The film is one small, fully bonded network of about 2.2 g/cm³, which stands in for the glass. The channel's atoms with one, two and three bonds to O number 2, 5 and 2 at interface 1, and 2, 5 and 0 at interface 2. The cell has the bonds of a model of SiO₂ on Si(001). That is one of 48 networks that were annealed by switching bonds under a model of springs, with six H atoms on chosen sorts of site. The learned potential PET-MAD relaxed the lowest, and r²SCAN chose among eight for a low energy, a clean gap, a small field in the channel and a usual density. The cell was aged until 47 anneals and pushes with PET-MAD proposed nothing that r²SCAN put 0.01 eV lower. r²SCAN then relaxed its atoms and its period. A real interface has many local structures, and this is only one. The disorder of so small a cell leaves a built-in field of about 0.5 V/nm in the film, in HSE06, which shifts its levels with depth. The alloy's order has two planes of pure Si and two of half Ge in turn, which a trend with depth will follow. The three planes beside interface 2 have no Ge.", "method": "Plane-wave PAW DFT in our DFT code, with waves that fade out about a cutoff of 510 eV and end at 561, the one k-point (¼, ¼, ¼) and 0.01 eV of Gaussian smearing. The meta-GGA r²SCAN and the screened hybrid HSE06 each relaxed all the atoms, at a fixed lattice. The learned potential PET-MAD, which knows no charge, relaxed 44 starts of the bare defect and 54 with the passivant, and proposed their forms. Rough neutral single points, and then the relaxed states' orbitals, suggested which charges could be stable with the Fermi level between about -1.6 and 2.5 eV on HSE06's scale below. No charge past ±4 was tried, nor past ±2 in a cell that differs from the clean one only by an O atom or an added H. r²SCAN relaxed the likeliest forms, and any that were built by rule, with the charge +2, +1 or 0 when bare and 0 with the passivant. In each charge that the bare defect or the passivated one held, it also relaxed any new form among the lowest two that another learned potential found from those forms and 32 or more distortions. For the bare and the passivated defect that search had two rounds, whose starts and forms are counted together, repeats included. The second had more and other distortions, and handed up to twice as many forms to r²SCAN. HSE06 relaxed the lowest of them, and further starts. Each charge's lowest state was then solved again with a free spin and a search for lower electronic states. A charge counts only if it stays at the defect, and its periodic images are removed by this study's own solution of Komsa and Pasquarello's model for layered dielectrics. The single points are only of the charges that HSE06 holds. So small a cell can't show a shallow level. A layer's band edges are calculated apart, in the same functional on a k-mesh, and lined up by the potential at its inner atoms. They are the bulk material's, and lack a thin layer's confinement, though a monolayer's are those of the lone sheet. A crystal's have r²SCAN's shift from spin–orbit coupling, which nothing else has, and a glass's lie in the tails of its bands. No energy has vibrations or temperature.", "known_errors": "Against 10 measured activation energies of H₂'s reaction with dangling bonds and of the H's loss, with zero-point terms, HSE06 was 0.35 eV off on average (16% of their size). That missed our marks, but beat predicting no change between like cases. The others' mean misses were: HISS 0.36 eV (17%), r²SCAN 0.39 eV (18%). At the Si and Ge of a channel, its barriers counted from H₂ in the gas were on average 0.33 eV too low (21%), and its energies to free an H atom 0.48 eV too high (18%). Some of the measured barriers count from H₂ dissolved in the oxide, which could move that first error by 0.1 eV (6%) either way. Those are all in Si, SiGe, SiC or SiO₂, and no other material's, passivant's or step's energy was checked. r²SCAN's anharmonic X–H stretches were on average 2.6% from 12 measured ones, some of them on free surfaces. That failed our check, as it did no better between like cases than predicting no change. Against 10 measured levels of dangling bonds at Si and SiC under SiO₂, HSE06 was 0.58 eV off on average (28% of the gap). That failed our check, as it did no better between like cases than predicting no change. On Si its +1/0 levels were on average 0.31 eV too low (28%), and its 0/−1 levels 0.13 eV too high (12%). On SiC those of a C adatom over a second-layer C, which may not be the measured centre, were 2.01 eV too high (62%). Against 46 measured levels of main-group defects in bulk crystals, placed in the middle of such stacks' channels, HSE06 gave a value for 43, and was 0.13 eV off on average (7% of the gap). That missed our marks, but beat predicting no change between like cases. Against 24 measured levels of transition metals placed likewise, HSE06 was 0.18 eV off on average (13% of the gap). That passed our check. Against 9 measured levels in insulators, which are less surely assigned, HSE06 gave a value for 7, and was 0.54 eV off on average (8% of the insulator's calculated gap), mostly too low. That missed our marks, but beat predicting no change between like cases. Against 36 measured valence offsets at insulators, HSE06 was 0.73 eV off on average (36% of their size), mostly too low. That missed our marks, but beat predicting no change between like cases. HSE06's isotropic hyperfine couplings were a median of 22% from 9 measured ones. That missed our marks, but beat predicting no change between like cases. A 4×4 k-mesh moved r²SCAN's formation energies of seven defects by up to 0.03 eV (about 1%) in a stack on Si that is 12 Å wide, and a Si vacancy's by 0.18 eV (about 5%) in one of 11 Å. The search for forms had one round unless the method says two, and it can miss a lower one, above all in a glass. After one round, a harder search put some charge over 0.1 eV lower in r²SCAN in 18 of 70 random defects, by 0.55 eV on average (19% of those formation energies) and up to 1.3. After two, a third round did so in 8 of 50 others, by 0.47 eV on average (23% of those formation energies) and up to 1.0. A state with fewer than two unpaired electrons had our DFT code's light search for lower electronic states, and its standard one lowered none of 180 such states. In 139 defects, VASP's r²SCAN levels on the same structures differed by 0.02 eV on average (0.8% of the first layer's HSE06 gap). In 73 cases drawn at random, a wider search from another seed found a passivated form over 0.1 eV lower in r²SCAN for 21, by up to 3.44 eV (74% of its binding energy). In 69 cases, VASP's r²SCAN binding energy on the same structures differed by 0.03 eV on average (0.5%).", "notes": ["Bare: At a level outside the gap of Si₀.₇₅Ge₀.₂₅, one of the two charges would in time give its carrier to those bands. It stays at the defect here, since this thin cell's gap is wider or its own atoms hold it.", "With the passivant: No other charge was run, as no form had an orbital at the defect that could take one in that range. This cell can't show a shallow level."], "conventions": "Edges, levels and orbitals count from each functional's own valence edge of Si₀.₇₅Ge₀.₂₅, where that layer comes nearest to the bare defect. A built-in field makes that edge vary with depth, which moves any energy that changes the charge. A binding energy is what it takes to remove the passivant, and a reaction energy is negative where passivation gives energy off. An energy at an edge or at mid-gap has the Fermi level there in Si₀.₇₅Ge₀.₂₅, and each defect in its lowest held charge. Atoms keep their numbers in the clean stack, added ones follow those, and z runs across the layers. Each near atom is at its periodic image nearest the defect, so a bond may cross the cell's edge. An IAO charge is an atom's charge in our DFT code's intrinsic atomic orbitals.", "band_edges_eV": {"HSE06": {"Si₀.₇₅Ge₀.₂₅": {"valence": 0.0, "conduction": 0.91}, "amorphous SiO₂": {"valence": -3.74, "conduction": 3.73}}, "HISS": {"Si₀.₇₅Ge₀.₂₅": {"valence": 0.0, "conduction": 1.17}, "amorphous SiO₂": {"valence": -4.26, "conduction": 4.28}}, "TASK": {"Si₀.₇₅Ge₀.₂₅": {"valence": 0.0, "conduction": 0.84}, "amorphous SiO₂": {"valence": -3.56, "conduction": 4.93}}, "r²SCAN": {"Si₀.₇₅Ge₀.₂₅": {"valence": 0.0, "conduction": 0.57}, "amorphous SiO₂": {"valence": -3.14, "conduction": 3.22}}, "G₀W₀ from HSE06, in the bulk crystal, on HSE06's scale, with no like correction to the defect's levels": {"known_error": "G₀W₀'s edges aren't shown to be better than the hybrids'. It has no vertex terms or vibrations, its gap of Si is 1.41 eV, or 26% over the 1.12 measured at room temperature, and a start from r²SCAN made seven crystals' gaps 6 to 15% narrower.", "Si₀.₇₅Ge₀.₂₅": {"valence": -0.55, "conduction": 0.63}}}, "binding_energy_eV": {"against a free H atom and a free Cl atom": {"with both in charge 0": {"HSE06": 3.67, "HISS": 3.74, "r²SCAN": 3.99}, "at the valence edge": {"HSE06": 3.67, "HISS": 3.74, "r²SCAN": 3.99}, "at mid-gap": {"HSE06": 3.67, "HISS": 3.74, "r²SCAN": 3.99}, "at the conduction edge": {"HSE06": 3.67, "HISS": 3.74, "r²SCAN": 3.99}}}, "reaction_energy_at_mid-gap_eV": {"exchanging atoms with H₂ molecules and Cl₂ molecules": {"HSE06": -0.1, "HISS": -0.27, "r²SCAN": -0.36}, "from HCl": {"HSE06": 0.88, "HISS": 0.74, "r²SCAN": 0.61}}, "effect on the gap of Si₀.₇₅Ge₀.₂₅": {"bare, it is neutral across the gap; with the passivant, it is neutral across the gap": ["HSE06", "HISS", "r²SCAN"]}, "lowest_held_charges_as_the_Fermi_level_rises_through_that_gap": {"bare": {"HSE06": ["0"], "HISS": ["0"], "TASK": ["0"], "r²SCAN": ["0"]}, "passivated": {"HSE06": ["0"], "HISS": ["0"], "r²SCAN": ["0"]}}, "charge_transition_levels_eV": {"bare": {"+2/+1, which are never the lowest together in HSE06": {"HSE06": -0.3, "HISS": -0.19, "TASK": -0.76, "r²SCAN": -0.55}, "+2/0": {"HSE06": -0.71, "HISS": -0.61, "TASK": -1.23, "r²SCAN": -0.93}, "+1/0, which are never the lowest together in HSE06": {"HSE06": -1.12, "HISS": -1.02, "TASK": -1.71, "r²SCAN": -1.32}}, "passivated": "No deep level was found."}, "agreement_of_the_functionals": {"spread_of_the_binding_energy_at_mid-gap": "0.32 eV, or 9% of HSE06's binding energy", "all_give_the_reaction_with_the_elements_one_sign": true, "all_give_one_effect_on_the_gap": true}, "bare_at_mid-gap_in_HSE06": [{"charge": "0", "net_spin_moment_mu_B": 0, "atoms": [{"atom": "Si89", "bonds_angstrom": {"O107": 1.637, "Si83": 2.313, "Si104": 2.333, "Si86": 2.338}, "bond_angles_degrees": [101.9, 103.6, 106.2, 111.6, 112.7, 119.8], "iao_charge": 0.47, "iao_charge_in_the_clean_stack": 0.47}, {"atom": "Si104", "bonds_angstrom": {"O196": 1.64, "O144": 1.649, "Si96": 2.308, "Si89": 2.333}, "bond_angles_degrees": [104.4, 107.1, 107.2, 108.5, 109.8, 119.6], "iao_charge": 1.03, "iao_charge_in_the_clean_stack": 1.03}], "distances_across_the_defect_angstrom": {"Si89–Si104": 2.33}, "largest_move_of_a_host_atom_angstrom": {"within 5 Å": 0.0, "beyond": 0.01}, "included_correction_for_periodic_images_eV": 0.0}], "passivated_in_HSE06": [{"charge": "0", "net_spin_moment_mu_B": 0, "atoms": [{"atom": "H209", "bonds_angstrom": {"Si89": 1.494}, "iao_charge": -0.16}, {"atom": "Cl210", "bonds_angstrom": {"Si104": 2.105}, "iao_charge": -0.26}, {"atom": "Si89", "bonds_angstrom": {"H209": 1.494, "O107": 1.618, "Si83": 2.288, "Si86": 2.306}, "bond_angles_degrees": [99.8, 102.0, 105.7, 112.5, 114.4, 119.6], "iao_charge": 0.68, "iao_charge_in_the_clean_stack": 0.47}, {"atom": "Si104", "bonds_angstrom": {"O144": 1.632, "O196": 1.634, "Cl210": 2.105, "Si96": 2.299}, "bond_angles_degrees": [93.4, 98.6, 108.7, 113.0, 114.7, 125.3], "iao_charge": 1.25, "iao_charge_in_the_clean_stack": 1.03}], "distances_across_the_defect_angstrom": {"Si89–Si104": 3.25}, "new_bonds_angstrom": {"Si89–H209": 1.49, "Si104–Cl210": 2.1}, "broken_bonds_angstrom": {"Si89–Si104": 3.25}, "largest_move_of_a_host_atom_angstrom": {"within 5 Å": 0.92, "beyond": 0.44}, "included_correction_for_periodic_images_eV": 0.0, "near_atoms_angstrom": {"Si104": [-0.48, -0.28, 0.6], "H209": [0.41, -0.04, -1.4], "O144": [-0.86, 1.3, 0.49], "O196": [0.97, -0.88, 1.05], "Si96": [-1.32, -1.6, -1.09], "Si89": [1.43, 1.01, -1.68], "O107": [1.9, 1.56, -0.23], "Cl210": [-1.36, -0.69, 2.47], "Si101": [-2.08, 2.35, 0.09], "Si131": [1.25, -2.12, 2.1], "Si87": [-2.53, -0.19, -2.55], "Si97": [2.08, 3.01, 0.46], "Si88": [0.21, -2.88, -2.44], "Si86": [0.21, 2.57, -2.86], "Ge103": [-2.74, -2.66, 0.53], "O191": [0.12, -3.31, 2.07], "Si83": [3.0, -0.25, -2.76], "Si125": [-1.46, -3.71, 2.36], "O174": [-3.96, 0.27, 2.5], "Si105": [-4.29, -1.12, 1.66], "O179": [-0.1, 0.03, 5.03], "O169": [-2.47, 1.12, 4.55], "O201": [-1.65, -3.43, 3.96]}}], "hydrogen's_vibrations_in_r²SCAN": {"charge": "0", "stretches_with_only_that_bond's_atoms_moving_per_cm": [{"bond": "Si89–H209", "length_angstrom": 1.495, "with_H": {"harmonic": 2099, "anharmonic_fundamental": 2016}, "with_D": {"harmonic": 1510, "anharmonic_fundamental": 1467}}]}, "higher_forms_with_the_passivant": {"charge 0": {"r²SCAN": [{"eV_higher": 0.28, "net_spin_moment_mu_B": 0, "new_bonds_angstrom": {"Si89–H209": 1.5, "Si104–Cl210": 2.12}, "broken_bonds_angstrom": {"Si89–Si104": 3.77}}, {"eV_higher": 0.37, "net_spin_moment_mu_B": 0, "new_bonds_angstrom": {"Si89–H209": 1.5, "Ge95–Si96": 2.43, "Ge103–Si104": 2.29, "Si104–Cl210": 2.11}, "broken_bonds_angstrom": {"Si89–Si104": 3.81, "Ge95–Ge103": 3.47, "Si96–Si104": 3.69}}, {"eV_higher": 0.65, "net_spin_moment_mu_B": 0, "new_bonds_angstrom": {"Ge95–Si96": 2.49, "Ge103–Cl210": 2.31, "Si104–H209": 1.49}, "broken_bonds_angstrom": {"Ge95–Ge103": 3.28, "Si96–Si104": 3.29}}, {"eV_higher": 0.98, "net_spin_moment_mu_B": 0, "new_bonds_angstrom": {"Si89–Cl210": 2.08, "Si104–H209": 1.47}, "broken_bonds_angstrom": {"Si89–Si104": 3.91}}, {"eV_higher": 1.09, "net_spin_moment_mu_B": 0, "new_bonds_angstrom": {"Si83–H209": 1.62, "Si89–H209": 1.56, "Si125–Cl210": 2.27}, "broken_bonds_angstrom": {"Si83–Si89": 2.93}}]}}, "run_times": ["r²SCAN relaxation in our DFT code, 16 runs (208 atoms): 37 to 334 s each on 16 vCPUs (AMD EPYC, Intel Xeon).", "search of the defect's forms with the learned potential PET-MAD, 4 runs (208 to 210 atoms): 267 to 334 s each on 16 vCPUs (AMD EPYC, Intel Xeon).", "r²SCAN single point with a search for lower states in our DFT code, 7 runs (208 atoms): 97 to 326 s each on 16 vCPUs (AMD EPYC, Intel Xeon).", "r²SCAN rough single points on the proposed forms in our DFT code, 8 runs (208 to 210 atoms): 27 to 103 s each on 16 vCPUs (AMD EPYC, AMD EPYC 9755, Intel Xeon, Intel Xeon 6975P-C).", "relaxations with a learned potential, and not DFT, 8 runs (208 to 210 atoms): 5 to 13 s each on one shared H100.", "HSE06 relaxation in our DFT code, 2 runs (208 atoms): 221 to 522 s each on 16 vCPUs (AMD EPYC, Intel Xeon).", "HSE06 single point with a search for lower states in our DFT code, 2 runs (208 to 210 atoms): 32 to 34 s each on one H100.", "HSE06 relaxation in our DFT code, 3 runs (208 atoms): 15 to 25 s each on one H200.", "HSE06 single point with a search for lower states in our DFT code, 3 runs (208 atoms): 27 to 33 s each on one H200.", "HISS single point with a search for lower states in our DFT code, 4 runs (208 atoms): 42 to 58 s each on one H200.", "TASK single point with a search for lower states in our DFT code, 4 runs (208 atoms): 90 to 202 s each on 16 vCPUs (AMD EPYC, Intel Xeon).", "r²SCAN relaxation in our DFT code, 10 runs (208 to 210 atoms): 12 to 26 s each on one H100.", "r²SCAN single point with a search for lower states in our DFT code (210 atoms): 22 s on one H100.", "HSE06 relaxation in our DFT code (210 atoms): 18 s on one H100.", "HISS single point with a search for lower states in our DFT code (210 atoms): 45 s on one H100.", "r²SCAN displacements of hydrogen in our DFT code (210 atoms): 291 s on 16 vCPUs (Intel Xeon 6975P-C)."]}